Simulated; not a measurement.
{"formula": "ThMoB4", "space_group": "Cmmm", "property": "vacancy", "of": {"defect": "Mo vacancy", "charge": 0}, "method": {"name": "r²SCAN supercell, relaxed in a fixed cell", "program": "dft", "known_error": "In 25 pure metals the vacancy's energy was 0.3 eV from the measured one on average and up to 1.1 eV off; no alloy or metallic compound was checked, and of magnetic compounds only two oxides, whose O vacancies were 0.3 and 0.9 eV too high."}, "notes": ["It is in a ferromagnetic supercell of 72 atoms that repeats every 9.6 Å.", "In the compound the chemical potential of Mo is at most its element's, and wherever it is lower, the vacancy costs less by as much.", "The values leave out spin–orbit coupling."], "caution": "The crystal's structure or ground state is in some doubt; see the notes after the results.", "structure": {"cell": {"a": 7.496, "b": 9.621, "c": 3.79}, "sites": [["Th", "4i", 0, 0.1981, 0], ["Mo", "4g", 0.3291, 0, 0], ["B", "4h", 0.1299, 0, 0.5], ["B", "4j", 0, 0.4103, 0.5], ["B", "8q", 0.2206, 0.3442, 0.5]], "relaxed_in": "r²SCAN", "starting_structure": "a measured one from the Crystallography Open Database"}, "values": {"formation_energy_with_its_atom_put_in_its_element_eV": 2.3, "the_same_with_no_atom_moved_eV": 2.66, "element_as": "bcc Mo (space group Im-3m)", "change_of_net_moment_muB": -2.5}, "ground_state": {"method": "r²SCAN", "program": "dft", "energy_above_hull_meV_per_atom": 0, "magnetic_order": "ferromagnetic", "kind_of_order_is_decided_in_this_method": false}, "notes_on_the_results": {"notes": ["Relaxing moves the nearest atoms: 10 B by 0.02 Å outwards on average; 1 Mo by 0.05 Å inwards.", "A learned potential (PET-OMat) gave DFT its first guess, and found no other low minimum by pushing the atoms around this vacancy.", "The remaining notes are on the crystal's structure and ground state.", "The magnetic order is undecided, since the lowest states are too close to rank with confidence. DFT often gives a metal weak moments that the real one lacks, so this one's may not be real."]}, "run_times": {"this_property": ["The learned potential PET-OMat, relaxations of a supercell with a vacancy (71 atoms, 1 defect position): 32 s on 16 vCPUs (AMD EPYC).", "r²SCAN relaxation in a fixed cell, 2 runs (3×3×3 k-mesh, spin-polarised, 5 steps): 80 s (72 atoms) and 2.2 min (71 atoms) on 16 vCPUs (AMD EPYC).", "r²SCAN single point, 3 runs (spin-polarised): from 87 s (71 atoms, 3×3×3 k-mesh) to 5.9 min (71 atoms, 180 k-points) on 16 vCPUs (AMD EPYC), summing to 8.8 min.", "r²SCAN single point (12 atoms, 162 k-points, spin-polarised): 29 s on 4 vCPUs (AMD EPYC).", "Together these used 3.5 vCPU-hours.", "Its runs, timed or not, include those on the perfect crystal, but not any shared ones behind its element's energy."]}}